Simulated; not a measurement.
{"formula": "Y4C2TeSe", "space_group": "P-6m2", "property": "band gap", "method": {"name": "HSE06, without phonons or spin–orbit coupling, but for the values that name the coupling", "program": "dft", "known_error": "In our tests HSE06 closed several narrow gaps, of up to 0.3 eV, and an optical one of 0.75 eV. A zero can also be false where the real crystal has a lower symmetry."}, "notes": ["The calculation keeps the crystal's symmetry, so it could miss a gap that needs orbitals or charges to order, or atoms to pair."], "structure": {"cell": {"a": 3.806, "c": 13.626}, "sites": [["Y", "2g", 0, 0, 0.3554], ["Y", "2h", "1/3", "2/3", 0.1618], ["C", "2i", "2/3", "1/3", 0.258], ["Te", "1a", 0, 0, 0], ["Se", "1d", "1/3", "2/3", 0.5]], "relaxed_in": "r²SCAN", "starting_structure": "a calculated one from the Open Quantum Materials Database"}, "values": {"band_gap_eV": 0.0, "band_gap_with_spin_orbit_eV": 0.0}, "ground_state": {"method": "r²SCAN", "program": "dft", "energy_above_hull_meV_per_atom": 10, "band_gap_eV": 0.0, "band_gap_with_spin_orbit_eV": 0.0, "magnetic_order": "none"}, "notes_on_the_results": {"notes": ["The valence and conduction bands overlap, by at least 0.17 eV.", "When HSE06 is made self-consistent with spin–orbit coupling, any gap is still under 0.05 eV."]}, "run_times": {"this_property": ["HSE06 single point with band energies (8 atoms, 98 k-points, bands at 2 k-points): 21 s on 16 vCPUs (AMD EPYC).", "HSE06+SOC single point with band energies (8 atoms, 98 k-points, bands at 1 k-point): 2.0 min on 16 vCPUs (AMD EPYC).", "Together these used 38 vCPU-minutes."]}}